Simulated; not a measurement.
{"formula": "Cs3SbS3", "space_group": "P2_13", "property": "effective masses", "method": {"name": "r²SCAN+rVV10 without spin–orbit coupling or phonons, as the bare bands' conductivity masses, averaged over each edge's carriers at 300 K", "program": "The DFT code and BoltzTraP2 26.3.1"}, "notes": ["The distance to the next band is the least at one k-point, among the states within 0.1 eV of the edge.", "Spin–orbit coupling on its heavy atoms can change the masses markedly.", "Spin–orbit coupling splits a degenerate valence top, and in our tests on nine cubic crystals made the holes' density-of-states mass 1.8 times lighter.", "Coordinates of k are in the reciprocal axes of the conventional cell.", "The remaining notes are on the crystal's structure and ground state.", "The gap in r²SCAN+rVV10 is typically 20 to 30% too narrow, by our tests."], "caution": "Some of these results are doubtful; see the notes after them.", "structure": {"cell": {"a": 10.214}, "sites": [["Cs", "4a", 0.0595, 0.0595, 0.0595], ["Cs", "4a", 0.5636, 0.5636, 0.5636], ["Cs", "4a", 0.8197, 0.8197, 0.8197], ["Sb", "4a", 0.279, 0.279, 0.279], ["S", "12b", 0.0515, 0.2582, 0.3467]], "relaxed_in": "r²SCAN+rVV10", "starting_structure": "a calculated one from the Materials Project"}, "values": {"electron_mass_mₑ": 6.0, "electron_density_of_states_mass_mₑ": 8.4, "effective_density_of_conduction_states_at_300_K_per_cm3": 6.1e+20, "conduction_bottom_at": "near k = (0.44, 0.44, 0.44)", "distance_to_the_next_conduction_band_eV": 0.0, "hole_mass_mₑ": 17, "hole_density_of_states_mass_mₑ": 17, "effective_density_of_valence_states_at_300_K_per_cm3": 1.8e+21, "valence_top_at": "X", "distance_to_the_next_valence_band_eV": 0.0}, "ground_state": {"method": "r²SCAN+rVV10", "program": "dft", "energy_above_hull_meV_per_atom": 0, "magnetic_order": "none"}, "notes_on_the_results": {"notes": ["Two bands meet at the conduction bottom.", "Two bands meet at the valence top.", "The remaining notes are on the crystal's structure and ground state.", "Learned potentials relaxed some other structures of this formula and put them higher, and DFT didn't calculate them, so one may still be lower."], "on_the_method": {"known_error": "We have no test on bands as narrow as its electrons' and holes', whose masses depend strongly on the functional, and whose real carriers often hop as small polarons."}}, "run_times": {"this_property": ["r²SCAN+rVV10 single point with band energies, 7 runs (28 atoms, 3×3×3 k-mesh): from 14 s (bands at 4 k-points) to 5.0 min (bands at 320 k-points) on 16 vCPUs (AMD EPYC), summing to 14 min.", "BoltzTraP2, band interpolation and Boltzmann transport (28 atoms, 18 bands, 116 irreducible k-points): 5 s on 4 vCPUs (Intel Xeon).", "Together these used 3.7 vCPU-hours."]}}